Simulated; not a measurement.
{"material": "amorphous SiO₂/largely crystalline HfO₂ with an oxide layer of 75% Ga and 25% Sm", "family": "dipole layers between amorphous silica and largely crystalline hafnia", "design": {"dopant": "Ga", "codopant": "Sm", "share": 25}, "added_cations_1e14_per_cm2": {"Ga": 5.44, "Sm": 1.81}, "method": "Learned potentials made this structure. NEP89 quenched the two films, and PET-MAD relaxed them, and then, with every mass set to 25 u, melted the middle of the stack at 5000 K, held it at 3200 K for 4.5 ps, cooled it to 1400 K in 9 ps and then to 100 K, and relaxed it. r²SCAN in our DFT code at 500 eV (PAW, Γ point, dipole correction) then relaxed it for up to 12 steps, towards 0.12 eV/Å. Atoms tagged 0 stayed where the potentials put them, and those tagged 2 moved as one body. The undoped stacks' and crystalline oxides' values were calculated beforehand in our DFT code, with the same PAW files. A threshold shift is the vacuum step of a blank, which is the same stack with a layer of HfO₂, less this stack's. The learned potential is poor for open 4f shells, so it melted Y in place of Sm, and only the DFT relaxation tells the two apart. There Sm is trivalent, with its 4f electrons held in the core, so their levels are left out of the gap.", "check_against_measurements": "This method missed its check: for six elements, differences between mean shifts were 0.32 V off, where 0.25 was allowed and predicting no change gives 0.44. That supports a large change's direction, and not its size. The other quantities are unchecked. No measured shift was compared for Ga. No measured shift was compared for Sm.", "limits": "There is no silicon channel, gate metal or fixed charge, and the layer was put at the interface by hand. The potentials have no explicit long-range electrostatics. PET-MAD's energies favour large dipoles more than r²SCAN's do, so it probably exaggerates differences between layers. The slab's free faces can set its gap. The melt's height is fixed by an assumed volume for each oxide, which the added thickness mostly repeats.", "note": "This is one small glass. Its step scatters from glass to glass by 0.6 to 1.2 V, depending on the layer, so only the mean of many is a prediction. A state's shares are as our DFT code divides it among the atoms, and another division would give other shares.", "caution": "Some of these results are doubtful; see the notes after them.", "zero_of_the_shifts": "The blank only adds HfO₂ to HfO₂, which should shift nothing, yet its vacuum step lies 0.26 ± 0.05 V from that of the stack with no layer, for an unknown cause. So the zero of these shifts is unsure by about that much, and those from the blank were mostly more negative than the measured ones. This layer's mean shift is negative from the blank and positive from the stack with no layer, so the calculation doesn't show which way it moves a threshold.", "threshold_shift_of_all_cells_V": {"mean": -0.118, "standard_error": 0.086, "cells": 127, "mean_from_the_stack_with_no_layer": 0.145}, "r2SCAN": {"vacuum_step_hafnia_less_silica_eV": -0.386, "slab_gap_eV": 3.751, "highest_filled_state_shares": {"O": 0.96, "Si": 0.0, "Hf": 0.04, "Ga": 0.0, "Sm": 0.0}, "lowest_empty_state_shares": {"O": 0.58, "Si": 0.09, "Hf": 0.04, "Ga": 0.27, "Sm": 0.02}, "threshold_shift_V": -1.174, "largest_force_left_eV_per_angstrom": 0.078, "dopants": {"Ga": {"effective_coordination_number": 3.96, "oxygen_bond_angstrom": 1.873, "share_of_its_oxygens_on_Si": 0.38, "share_of_its_oxygens_on_Hf": 0.57}, "Sm": {"effective_coordination_number": 5.0, "oxygen_bond_angstrom": 2.332, "share_of_its_oxygens_on_Si": 0.69, "share_of_its_oxygens_on_Hf": 0.23}}, "Si_O_Si_bridges": 40, "oxygens_on_one_Si": 17, "O_O_bonds": 0}, "structure_from_the_learned_potentials": {"cell_angstrom": [10.5, 10.5, 29.0], "elements": "O O Si O O O O Si Si O O Si O O O Si O O Si Si Si O O Si O O O Si O O Si Si O O O O O Si Si O O O Si Si O O Si O O Si O O O O O O O O O Si O Si Si O O O O Si Si O O Si O Hf O Hf O Hf Hf O O Hf Hf O O O O Hf O O O O O O O Hf O Hf O Hf O Hf O O Hf O O Hf O O O Hf O Hf O O O O O Hf O O O Hf O O O O Hf Hf O Hf Hf Hf O O O Hf O O O O O Hf O Ga O O O O O Ga Ga Ga Sm Ga Ga Sm O O O O O O", "tags": "01110100010100111001001000001100110001001010111011101010000110101111011111221112112122221122211211111212211122222222111112111212122112122221122211111111111111111111", "positions_angstrom": [[2.293, 9.936, 7.346], [8.198, 0.652, 9.846], [5.825, 7.033, 17.076], [2.525, 5.833, 10.511], [10.026, 10.475, 7.551], [4.233, 6.942, 17.593], [7.614, 9.796, 6.242], [3.198, 8.731, 6.751], [0.568, 2.601, 8.819], [2.659, 2.322, 12.971], [9.346, 1.275, 5.454], [1.619, 8.821, 13.788], [1.461, 1.271, 8.827], [9.196, 4.045, 5.586], [3.355, 4.883, 13.278], [6.398, 5.954, 10.019], [2.58, 7.493, 13.667], [6.15, 9.936, 8.398], [1.002, 10.329, 8.245], [6.867, 3.736, 12.339], [3.392, 6.002, 7.628], [3.493, 7.612, 7.904], [9.065, 6.579, 15.033], [0.441, 7.893, 5.951], [5.853, 1.203, 6.436], [0.282, 7.858, 7.593], [1.754, 5.787, 7.694], [6.083, 5.442, 6.893], [7.337, 7.157, 10.688], [5.885, 0.213, 10.918], [0.398, 6.431, 8.403], [9.341, 2.633, 6.375], [5.337, 3.212, 12.824], [5.064, 6.473, 10.88], [2.081, 8.043, 5.679], [0.166, 2.857, 7.277], [4.703, 9.292, 6.27], [2.915, 4.405, 9.864], [6.062, 10.117, 6.781], [10.09, 9.16, 5.37], [0.935, 5.622, 12.567], [6.029, 2.026, 8.897], [9.357, 8.187, 14.841], [9.2, 10.286, 6.146], [0.768, 9.575, 9.687], [1.536, 3.734, 9.41], [1.795, 9.296, 10.898], [9.614, 5.577, 7.807], [1.313, 7.896, 11.483], [3.743, 3.455, 12.536], [9.79, 2.669, 9.796], [6.267, 6.156, 8.336], [4.211, 9.772, 17.894], [4.55, 5.86, 6.426], [1.71, 10.006, 12.472], [10.116, 6.56, 5.439], [7.469, 5.895, 6.12], [5.995, 3.833, 6.897], [8.076, 2.392, 7.354], [6.582, 0.644, 9.577], [6.986, 5.305, 13.222], [9.087, 5.544, 6.231], [8.923, 1.763, 10.806], [3.85, 4.76, 8.597], [3.277, 9.43, 10.43], [6.747, 4.551, 10.789], [6.224, 0.549, 14.789], [1.158, 6.357, 11.154], [6.465, 2.39, 7.379], [7.705, 2.476, 11.593], [0.081, 6.326, 9.961], [2.141, 5.886, 13.685], [6.293, 5.817, 16.101], [8.293, 5.572, 19.419], [4.623, 0.412, 21.621], [8.115, 1.674, 23.2], [1.07, 1.818, 17.478], [1.102, 5.784, 19.545], [2.784, 3.132, 17.958], [6.361, 2.825, 23.628], [8.144, 3.846, 18.256], [7.988, 0.326, 19.456], [9.861, 4.259, 22.097], [1.198, 4.521, 17.8], [4.622, 5.662, 21.615], [9.868, 0.383, 23.574], [1.111, 0.417, 21.616], [4.617, 6.921, 23.197], [1.948, 9.694, 15.094], [9.89, 7.052, 19.903], [9.87, 8.074, 23.626], [8.118, 8.39, 21.813], [4.62, 8.388, 21.808], [1.086, 9.725, 18.019], [6.362, 4.55, 19.979], [4.616, 1.674, 23.2], [3.769, 2.141, 16.483], [4.586, 5.692, 19.431], [6.432, 6.667, 18.594], [0.113, 5.693, 16.478], [2.915, 6.986, 19.756], [1.112, 1.674, 23.198], [4.619, 4.119, 18.12], [1.112, 3.141, 21.807], [1.114, 6.925, 23.193], [2.788, 9.702, 19.988], [0.07, 8.351, 13.764], [7.665, 4.711, 15.248], [6.371, 0.384, 23.571], [4.615, 3.136, 21.805], [2.864, 5.632, 23.559], [9.868, 9.511, 22.1], [8.11, 5.667, 21.616], [2.863, 4.255, 22.094], [8.112, 3.14, 21.809], [1.106, 5.665, 21.613], [9.484, 4.05, 16.07], [2.807, 4.455, 19.877], [1.13, 7.132, 17.82], [0.556, 0.274, 16.183], [0.262, 1.202, 14.425], [2.865, 8.072, 23.625], [2.907, 1.708, 19.358], [4.62, 0.363, 19.44], [9.973, 4.518, 19.994], [6.366, 5.632, 23.573], [9.94, 9.784, 19.999], [6.365, 8.073, 23.63], [2.84, 8.393, 18.326], [6.37, 9.507, 22.102], [8.123, 0.416, 21.618], [1.005, 0.679, 19.467], [9.835, 8.352, 18.359], [6.364, 4.259, 22.099], [9.156, 1.188, 16.355], [9.862, 2.826, 23.626], [2.865, 0.382, 23.567], [8.116, 6.922, 23.201], [2.864, 2.823, 23.625], [7.718, 3.226, 13.837], [9.991, 8.843, 16.207], [1.117, 8.391, 21.803], [9.861, 5.633, 23.569], [2.868, 9.507, 22.1], [9.08, 6.434, 17.681], [6.326, 9.166, 14.646], [6.071, 8.377, 16.241], [9.932, 1.248, 12.0], [6.274, 9.809, 20.047], [6.584, 3.096, 16.262], [1.536, 5.613, 15.128], [9.488, 2.671, 17.502], [1.148, 1.329, 12.856], [6.351, 3.348, 18.217], [5.206, 8.757, 10.697], [5.354, 1.827, 15.74], [6.418, 6.792, 12.368], [8.484, 1.201, 14.213], [9.639, 1.637, 19.117], [8.191, 9.21, 14.324], [3.691, 3.515, 10.919], [5.778, 8.357, 13.034], [8.193, 9.424, 18.168], [6.283, 1.584, 18.846]]}, "structure_after_r2SCAN": {"cell_angstrom": [10.5, 10.5, 29.0], "elements": "O O Si O O O O Si Si O O Si O O O Si O O Si Si Si O O Si O O O Si O O Si Si O O O O O Si Si O O O Si Si O O Si O O Si O O O O O O O O O Si O Si Si O O O O Si Si O O Si O Hf O Hf O Hf Hf O O Hf Hf O O O O Hf O O O O O O O Hf O Hf O Hf O Hf O O Hf O O Hf O O O Hf O Hf O O O O O Hf O O O Hf O O O O Hf Hf O Hf Hf Hf O O O Hf O O O O O Hf O Ga O O O O O Ga Ga Ga Sm Ga Ga Sm O O O O O O", "tags": "01110100010100111001001000001100110001001010111011101010000110101111011111221112112122221122211211111212211122222222111112111212122112122221122211111111111111111111", "positions_angstrom": [[2.293, 9.936, 7.346], [8.221, 0.63, 9.742], [5.678, 6.952, 16.901], [2.546, 5.809, 10.476], [10.026, 10.475, 7.551], [4.085, 6.842, 17.396], [7.614, 9.796, 6.242], [3.198, 8.731, 6.751], [0.568, 2.601, 8.819], [2.665, 2.264, 12.918], [9.346, 1.275, 5.454], [1.57, 8.738, 13.682], [1.461, 1.271, 8.827], [9.196, 4.045, 5.586], [3.388, 4.825, 13.186], [6.43, 5.865, 10.007], [2.552, 7.416, 13.656], [6.15, 9.936, 8.398], [1.002, 10.329, 8.245], [6.857, 3.667, 12.271], [3.392, 6.002, 7.628], [3.493, 7.612, 7.904], [9.037, 6.463, 14.801], [0.441, 7.893, 5.951], [5.853, 1.203, 6.436], [0.282, 7.858, 7.593], [1.754, 5.787, 7.694], [6.083, 5.442, 6.893], [7.342, 7.06, 10.69], [5.95, 0.16, 10.919], [0.398, 6.431, 8.403], [9.341, 2.633, 6.375], [5.335, 3.093, 12.725], [5.066, 6.33, 10.833], [2.081, 8.043, 5.679], [0.166, 2.857, 7.277], [4.703, 9.292, 6.27], [2.918, 4.377, 9.848], [6.062, 10.117, 6.781], [10.09, 9.16, 5.37], [0.95, 5.59, 12.51], [6.029, 2.026, 8.897], [9.271, 8.07, 14.606], [9.2, 10.286, 6.146], [0.739, 9.556, 9.666], [1.524, 3.742, 9.396], [1.816, 9.316, 10.842], [9.614, 5.577, 7.807], [1.47, 7.875, 11.419], [3.753, 3.381, 12.471], [9.762, 2.707, 9.748], [6.267, 6.156, 8.336], [4.011, 9.656, 17.636], [4.55, 5.86, 6.426], [1.723, 9.971, 12.418], [10.116, 6.56, 5.439], [7.469, 5.895, 6.12], [5.995, 3.833, 6.897], [8.076, 2.392, 7.354], [6.597, 0.647, 9.574], [6.874, 5.218, 13.156], [9.087, 5.544, 6.231], [8.945, 1.721, 10.719], [3.85, 4.76, 8.597], [3.259, 9.561, 10.302], [6.8, 4.432, 10.7], [6.073, 0.423, 14.613], [1.192, 6.347, 11.122], [6.465, 2.39, 7.379], [7.722, 2.363, 11.555], [0.086, 6.35, 9.96], [2.164, 5.803, 13.63], [6.144, 5.746, 15.924], [8.113, 5.449, 19.168], [4.426, 0.256, 21.367], [7.918, 1.518, 22.946], [0.878, 1.727, 17.309], [0.914, 5.652, 19.309], [2.607, 3.012, 17.757], [6.164, 2.669, 23.375], [7.937, 3.767, 17.921], [7.788, 0.171, 19.201], [9.664, 4.103, 21.844], [1.037, 4.406, 17.6], [4.425, 5.506, 21.362], [9.671, 0.227, 23.32], [0.914, 0.261, 21.363], [4.42, 6.765, 22.943], [1.837, 9.588, 15.013], [9.692, 6.914, 19.653], [9.674, 7.918, 23.373], [7.921, 8.234, 21.56], [4.423, 8.232, 21.555], [0.899, 9.62, 17.817], [6.177, 4.382, 19.717], [4.419, 1.518, 22.946], [3.591, 1.988, 16.301], [4.391, 5.572, 19.194], [6.275, 6.569, 18.419], [-0.005, 5.575, 16.247], [2.714, 6.846, 19.514], [0.916, 1.518, 22.945], [4.429, 4.012, 17.876], [0.915, 2.985, 21.553], [0.917, 6.769, 22.94], [2.616, 9.554, 19.743], [0.01, 8.296, 13.559], [7.532, 4.572, 15.194], [6.174, 0.227, 23.318], [4.418, 2.98, 21.551], [2.667, 5.476, 23.305], [9.671, 9.355, 21.847], [7.914, 5.511, 21.363], [2.666, 4.099, 21.841], [7.915, 2.984, 21.555], [0.909, 5.509, 21.36], [9.414, 3.91, 15.863], [2.629, 4.31, 19.641], [0.944, 7.023, 17.58], [0.396, 0.18, 16.02], [0.201, 1.16, 14.293], [2.668, 7.916, 23.371], [2.727, 1.569, 19.135], [4.429, 0.226, 19.19], [9.774, 4.368, 19.733], [6.169, 5.476, 23.319], [9.735, 9.646, 19.748], [6.168, 7.917, 23.377], [2.651, 8.275, 18.087], [6.174, 9.351, 21.849], [7.926, 0.26, 21.364], [0.808, 0.565, 19.259], [9.647, 8.232, 18.116], [6.167, 4.102, 21.846], [8.993, 1.061, 16.162], [9.666, 2.67, 23.373], [2.668, 0.226, 23.314], [7.92, 6.766, 22.947], [2.667, 2.667, 23.371], [7.693, 3.18, 13.729], [9.841, 8.754, 15.98], [0.92, 8.235, 21.549], [9.664, 5.477, 23.315], [2.671, 9.351, 21.846], [8.911, 6.285, 17.421], [6.204, 9.061, 14.498], [5.94, 8.307, 16.098], [9.998, 1.157, 11.831], [6.08, 9.664, 19.785], [6.37, 2.98, 16.041], [1.552, 5.443, 15.042], [9.334, 2.559, 17.296], [1.154, 1.285, 12.786], [6.152, 3.226, 18.015], [5.194, 8.682, 10.482], [5.176, 1.671, 15.565], [6.323, 6.715, 12.335], [8.364, 1.063, 13.955], [9.43, 1.512, 18.9], [8.059, 9.023, 14.072], [3.68, 3.436, 10.855], [5.626, 8.278, 12.901], [8.003, 9.282, 17.906], [6.093, 1.446, 18.588]]}, "notes_on_the_results": {"known_limit": "Where our DFT code holds a lanthanide's 4f shell in the core, it uses pslibrary's PAW files with an added f projector. That projector was set by agreement with VASP, so a repeat in VASP isn't wholly independent. "}, "run_times": ["melt and quench of 2 cells with the learned potential PET-MAD, 64 runs (164 atoms): 2,119 to 5,181 s each on 4 vCPUs (AMD EPYC, Intel Xeon).", "r²SCAN relaxation in our DFT code, 128 runs (164 atoms): 123 to 855 s each on 16 vCPUs (AMD EPYC, Intel Xeon).", "HSE06 single point in our DFT code, 4 runs (164 atoms): 440 to 937 s each on 16 vCPUs (AMD EPYC, Intel Xeon)."]}